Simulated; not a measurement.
{"formula": "Nb2AlC", "space_group": "P6_3/mmc", "property": "the optical frequencies, with the atoms that move in each", "method": {"name": "lattice dynamics at Γ, starting from the crystal as relaxed in LDA", "program": "our DFT code", "run_in": "LDA", "as_run": ["Our DFT code calculated the vibrations at Γ by perturbation theory in LDA, for the relaxed crystal."], "in_general": "The harmonic frequencies at the zone centre of the primitive cell are calculated in the ground state's own method and magnetic order, for a metal or an insulator. They leave out the longitudinal shift, anharmonicity and the rest of the zone, so they can't show that a crystal is stable. Against 15 or more crystals' measurements, r²SCAN's and HSE06's highest frequency was typically 2 or 3% off, more if soft. Our DFT code gives the force constants, or VASP the forces on displaced atoms, from which our own scripts take them. The scripts impose the crystal's symmetry and the acoustic sum rule, and find the modes."}, "notes": ["Our DFT code calculated the vibrations at Γ by perturbation theory in LDA, for the relaxed crystal."], "structure": {"cell": {"a": 3.077, "c": 13.738}, "sites": [["Nb", "4f", "1/3", "2/3", 0.5891], ["Al", "2c", "1/3", "2/3", 0.25], ["C", "2a", 0, 0, 0]], "relaxed_in": "LDA", "starting_structure": "a calculated one from the Materials Project"}, "values": {"lowest_optical_vibration_at_Γ_in_cm⁻¹": 85, "highest_vibration_at_Γ_without_the_longitudinal_shift_in_cm⁻¹": 663}, "notes_on_the_results": {"notes": ["Optical vibrations at Γ in cm⁻¹, each with the element that has the largest share of its kinetic energy: 85 (×2, 94% Nb), 126 (94% Nb), 152 (×2, 59% Al), 185 (×2, 88% Al), 188 (×2, 100% Nb), 202 (×2, 59% Nb), 225 (75% Nb), 258 (100% Nb), 350 (75% Al), 354 (88% Al), 646 (94% C), 648 (94% C), 663 (×2, 94% C), 663 (×2, 94% C).", "Each element's frequency in cm⁻¹, if one of its atoms moved in every primitive cell, all in step, with the other atoms held, as a root mean square over sites and directions: Nb 198, Al 237 and C 639. That leaves out the forces between an atom and its own copies, the nearest 3.1 Å away, so an atom that moved alone could be far faster. The root mean square of all the frequencies at Γ, with the three acoustic ones as zero, is 369 cm⁻¹."]}, "run_times": {"this_calculation": ["Our DFT code, LDA DFPT Γ-point phonons with their ground state (8 atoms, 1,024 k-points): 58 s on 16 vCPUs (Intel Xeon)."]}}